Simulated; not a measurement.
{"formula": "NaYb2OsO6", "space_group": "Pmn2_1", "property": "refractive index and optical absorption", "method": {"name": "r²SCAN by independent particles, moved to HSE06's gap, without excitons, local fields, phonons or spin–orbit coupling", "program": "dft", "known_error": "We have no test on compounds of ytterbium, and in our tests on 54 other crystals with direct gaps over 1.2 eV, it missed the refractive index measured below the gap by 3% on average."}, "notes": ["Spin–orbit coupling, which is left out, splits a partly filled f shell, and may change the gap and this spectrum markedly.", "The onsets share the error of HSE06's gap. In our one test on a magnet of a 4d or 5d metal HSE06's gap was about 2 eV wider than the measured one, and in 44 magnetic insulators of 3d metals it missed by 0.7 eV on average.", "Coordinates of k are in the reciprocal axes of the conventional cell.", "The remaining notes are on the crystal's structure and ground state.", "r²SCAN binds trivalent Yb too weakly, by about 0.6 eV for each Yb atom beyond its usual error, and divalent YbCl₂ by 0.4, in our tests against measurement. It also puts Yb's filled 4f levels too high, which narrows the gap of a compound of divalent Yb or closes it.", "Beside the open 4f shell of trivalent Ce, Eu or Yb, the gap in r²SCAN usually opens at the 4f levels, and was 4 to 8 times too narrow in our tests on five oxides.", "The magnetic orders were compared without spin–orbit coupling, which is strong on Os, and can change which is lowest.", "r²SCAN can choose the wrong magnetic order, or give one to a crystal that really has none."], "caution": "Some of these results are doubtful; see the notes after them.", "structure": {"cell": {"a": 8.857, "b": 5.626, "c": 5.34}, "sites": [["Na", "2a", 0, 0.2176, 0], ["Yb", "4b", 0.2051, 0.7453, 0.0744], ["Os", "2a", 0, 0.7584, 0.576], ["O", "2a", 0, 0.5827, 0.8892], ["O", "2a", 0, 0.9273, 0.2635], ["O", "4b", 0.1537, 0.9676, 0.7308], ["O", "4b", 0.1583, 0.5532, 0.4346]], "relaxed_in": "r²SCAN", "starting_structure": "a guess, made by putting other elements into another crystal's structure, and relaxing or resizing it with learned potentials"}, "values": {"refractive_index_at_long_wavelengths": 2.15, "electronic_permittivity": 4.64, "refractive_index_at_589_nm": 2.29, "refractive_index_at_589_nm_by_polarisation": {"along a": 2.3, "along b": 2.09, "along c": 2.45}, "birefringence_at_long_wavelengths": 0.256, "birefringence_at_589_nm": 0.354, "abbe_number": null, "onset_of_direct_absorption_at_1_per_μm_eV": 3.25, "onset_above_band_gap_eV": 0.84, "onset_of_direct_absorption_at_10_per_μm_eV": 3.26, "direct_absorption_at_589_nm_per_μm": 0, "efficiency_of_an_ideal_solar_cell_0.5_μm_thick_by_direct_absorption_percent": 1.8}, "ground_state": {"method": "r²SCAN", "program": "dft", "energy_above_hull_meV_per_atom": 22, "magnetic_order": "ferrimagnetic"}, "notes_on_the_results": {"notes": ["The shift to HSE06's gap, of 2.94 eV, is probably set by d or f levels. It would then be false for the other transitions, and this spectrum far from the real one.", "Every transition is moved up by 2.94 eV, which makes the least direct gap 3.25 eV, as in HSE06. The band gap in HSE06 is 2.41 eV, and without a phonon or the flip of a spin nothing is absorbed between the two.", "The transition across r²SCAN's least direct gap, at the zone-boundary point k = (0.5, 0, 0.5), is weak: its Kane energy 2|p|²/m is 0.06 eV, as a mean over polarisations (0.10 along a, 0.02 along b and 0.07 along c). Several states lie at each end, and the Kane energy is summed over those at one end. No transition at that point up to 3.0 eV higher has a mean Kane energy of 1 eV. But absorption is strong just above that gap, so the transition across the least direct gap doesn't describe the edge.", "Up to 10 eV, the mean ε₂, smoothed by 0.1 eV, has peaks of 8.6 at 3.6 eV, 0.40 at 4.9 eV, 3.2 at 5.9 eV and 3.6 at 6.9 eV.", "The mean index rises by 0.1416 from 656 to 486 nm, for an Abbe number of 9.1, which doesn't count, since with the flip of a spin the crystal could absorb some of that light across its band gap.", "Sunlight (AM1.5G) offers 7.4 mA/cm² above the band gap of 2.41 eV, of which a film 500 nm thick on a mirror, with no reflection at its front, absorbs 0.9 by direct transitions. With only the radiative loss of a perfect absorber with that gap, a film's efficiency would be 1.8%. That is as uncertain as the absorption near the edge.", "The shift exceeds the gap that it corrects, so the strength of the absorption near the edge is uncertain. Where that absorption is strong, the index is uncertain too, even at long wavelengths. In a magnet one shift for all transitions is crude, and those within an ion's own shell, which colour many such crystals, are missing. If p, d or f levels of Os form a band edge, spin–orbit coupling mixes them, which can brighten a weak or forbidden transition, though not one that parity forbids. r²SCAN misplaces the f levels of Yb, so the transitions from or to them are unreliable.", "HSE06 can hold up moments and open a false gap in a compound of a 4d or 5d metal that is really a metal, as many ruthenates and molybdates are.", "The remaining notes are on the crystal's structure and ground state.", "The crystal's relaxation began in space group P2_1/c with 20 atoms in the primitive cell, and didn't keep that symmetry.", "Started from a learned potential's guess instead, DFT relaxes the crystal into another form, with space group P2_1/c and 12.10 Å³ per atom, which is 5 meV per atom lower."]}, "run_times": {"this_property": ["HSE06 single point with band energies (20 atoms, 36 k-points, bands at 10 k-points, spin-polarised): 26 min on 16 vCPUs (Intel Xeon).", "r²SCAN single point with independent-particle optics, stopped by an error (20 atoms, 150 k-points, 89 empty bands, spin-polarised): 19 min on 16 vCPUs (Intel Xeon).", "r²SCAN single point with independent-particle optics (20 atoms, 150 k-points, 89 empty bands, k·p interpolation between the k-points, spin-polarised): 21 min on 32 vCPUs (Intel Xeon).", "r²SCAN single point with independent-particle optics (20 atoms, 150 k-points, 1 k-point for the optics, 54 empty bands, spin-polarised): 9.0 min on 16 vCPUs (Intel Xeon).", "Together these used 25 vCPU-hours."]}}